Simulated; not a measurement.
{"material": "amorphous Zr₀.₇Ta₀.₃O₂.₁₅ on GaN", "family": "amorphous insulators on GaN and silicon carbide", "design": {"channel": "GaN", "host": "Zr", "guest": "Ta", "share": 0.3, "nitrogen": 0}, "what": "one cell of amorphous Zr₀.₇Ta₀.₃O₂.₁₅", "formula": "Ta10Zr23O71", "method": "Quenched from the melt with the learned potential PET-MAD, which also gave the vibrations, and relaxed with its cell in r²SCAN (our DFT code). The gap with vibrations is from one snapshot, so its difference from the gap at rest is noisy. A gap is at Γ. It passes over one filled level for every 20 anions, and up to as many empty ones that are spread over fewer than ten atoms. The optical permittivity is from r²SCAN in VASP.", "check_against_measurements": {"summary": "Barriers for holes were compared with 18 photoemission values from three groups, mostly of simple oxides on GaN. A change of insulator within one group's values was 0.63 eV off, against 1.03 eV for predicting no change, but among the metal oxides alone it was hardly better than predicting no change. Barriers for electrons failed the same check (1.6 eV off, no better than no change), and oxynitrides, the interface's own dipole and the other properties are unchecked.", "properties": {"barrier for holes": {"bar": "missed, with an error in a change of 0.63 eV, where 0.5 was allowed and predicting no change gives 1.03", "least_change_taken_as_resolved": "0.65 eV"}}, "failed": {"barrier for electrons": "an error in a change of 1.63 eV, against a bar of 0.50 and 1.60 for predicting no change"}}, "known_limit": "Against 12 measured cases on GaN and SiC, ten of this method's conduction edges were within about 0.8 eV, as often high as low. MgO's was about 3 eV too low, and that of an oxide of Al and Ti 1.5 eV too high. So a change in the barrier for electrons between insulators was no better than predicting none.", "caveats": ["By our own rule, a cell is partly crystallised if its cations' strongest Bragg peak is over half a perfect crystal's. Glassy ones have 0.15 to 0.4 of it, and some lie between.", "The hybrid's gaps of these glasses can miss those of real films by about 2 eV either way. Silica's is 9.9 eV against a measured 8.9 (Afanas'ev and Stesmans, 2000), and MgO's barriers on GaN are 2.3 eV for holes and 0.1 for electrons, against a measured 1.2 and 2.8 (Supardan and colleagues, 2019)."], "quench_ps": 13.8, "partly_crystallised": false, "density_g_cm3": 5.839, "optical_permittivity_zz": 4.172, "gap_ev": {"r2scan": 4.054, "hse06": 5.145, "dielectric_dependent_pbe0": 5.817, "dielectric_dependent_pbe0_with_vibrations": 5.762}, "cations": {"Ta": {"anions_around": 5.4, "median_bond_angstrom": 1.935}, "Zr": {"anions_around": 6.609, "median_bond_angstrom": 2.139}}, "largest_force_left_ev_angstrom": 0.033, "structure_from_learned_potential": {"lattice_angstrom": [[11.287, 0.0, 0.0], [0.0, 11.287, 0.0], [0.0, 0.0, 11.287]], "sites_fractional": [["Ta", 0.6093, 0.8645, 0.0959], ["O", 0.4012, 0.5592, 0.675], ["O", 0.9963, 0.3941, 0.6624], ["Ta", 0.8494, 0.829, 0.8866], ["O", 0.5053, 0.1969, 0.1707], ["O", 0.6121, 0.5976, 0.5231], ["O", 0.946, 0.4018, 0.1707], ["O", 0.682, 0.7881, 0.9539], ["O", 0.4967, 0.3704, 0.9678], ["O", 0.0989, 0.1186, 0.9343], ["O", 0.5607, 0.15, 0.8402], ["O", 0.6514, 0.4802, 0.7782], ["O", 0.1518, 0.4656, 0.0025], ["O", 0.8991, 0.2285, 0.3414], ["Zr", 0.4119, 0.042, 0.1199], ["Ta", 0.6255, 0.0316, 0.7511], ["O", 0.9533, 0.8505, 0.3497], ["O", 0.5182, 0.622, 0.8862], ["Ta", 0.4443, 0.622, 0.5296], ["Zr", 0.247, 0.3959, 0.357], ["O", 0.1173, 0.5602, 0.7408], ["Ta", 0.7231, 0.5526, 0.4058], ["Zr", 0.5939, 0.2187, 0.0053], ["O", 0.4129, 0.409, 0.2127], ["O", 0.0868, 0.0634, 0.534], ["O", 0.5821, 0.2387, 0.4151], ["O", 0.1491, 0.2495, 0.7338], ["Zr", 0.9075, 0.7582, 0.1984], ["O", 0.6025, 0.0314, 0.0459], ["O", 0.9245, 0.9689, 0.976], ["O", 0.0546, 0.8598, 0.1332], ["O", 0.8656, 0.9112, 0.5508], ["Zr", 0.4251, 0.5996, 0.2245], ["Zr", 0.4628, 0.1912, 0.5572], ["O", 0.1086, 0.0727, 0.2652], ["Zr", 0.1589, 0.6174, 0.1067], ["O", 0.925, 0.1973, 0.0884], ["O", 0.5197, 0.91, 0.7481], ["Zr", 0.1526, 0.7362, 0.7607], ["Ta", 0.0174, 0.538, 0.5749], ["O", 0.3395, 0.2438, 0.4316], ["Ta", 0.6886, 0.6023, 0.8797], ["Zr", 0.7707, 0.8941, 0.4042], ["Zr", 0.0354, 0.8781, 0.5162], ["O", 0.8326, 0.2316, 0.5738], ["O", 0.3817, 0.4982, 0.4369], ["Zr", 0.5725, 0.3407, 0.2646], ["O", 0.3477, 0.5707, 0.0494], ["O", 0.9481, 0.1208, 0.7417], ["Zr", 0.0096, 0.211, 0.6137], ["Zr", 0.1082, 0.9377, 0.9629], ["Zr", 0.0322, 0.2371, 0.2267], ["Zr", 0.4464, 0.886, 0.3979], ["O", 0.1793, 0.8656, 0.6389], ["O", 0.7692, 0.9755, 0.8182], ["O", 0.1872, 0.7383, 0.9571], ["O", 0.1857, 0.8916, 0.3992], ["O", 0.8666, 0.5366, 0.5022], ["O", 0.5916, 0.5292, 0.2868], ["O", 0.7479, 0.8621, 0.192], ["O", 0.5171, 0.9225, 0.2312], ["O", 0.4786, 0.3266, 0.6626], ["O", 0.0138, 0.6241, 0.2007], ["O", 0.4396, 0.8922, 0.0076], ["O", 0.3991, 0.7837, 0.5618], ["O", 0.2021, 0.3107, 0.1909], ["O", 0.7709, 0.5117, 0.9928], ["Zr", 0.9109, 0.1351, 0.9105], ["O", 0.2939, 0.3648, 0.8604], ["O", 0.2385, 0.9825, 0.0831], ["O", 0.9587, 0.3452, 0.9113], ["O", 0.8021, 0.6915, 0.7896], ["O", 0.2427, 0.9716, 0.8373], ["O", 0.7602, 0.2356, 0.9375], ["O", 0.3745, 0.016, 0.5097], ["O", 0.783, 0.6855, 0.3307], ["O", 0.3297, 0.7605, 0.7876], ["O", 0.0129, 0.8327, 0.823], ["O", 0.3295, 0.0133, 0.2833], ["O", 0.2409, 0.5451, 0.2496], ["O", 0.1194, 0.2655, 0.4073], ["O", 0.2718, 0.764, 0.186], ["Ta", 0.7627, 0.2162, 0.4299], ["Zr", 0.1083, 0.4024, 0.8286], ["O", 0.3504, 0.1821, 0.0014], ["O", 0.4312, 0.7088, 0.3639], ["O", 0.7443, 0.0612, 0.3728], ["O", 0.6965, 0.3235, 0.134], ["Zr", 0.261, 0.1532, 0.8432], ["O", 0.7353, 0.3857, 0.3715], ["Zr", 0.3865, 0.731, 0.9583], ["Zr", 0.2162, 0.1034, 0.412], ["Zr", 0.3469, 0.922, 0.6826], ["Ta", 0.8492, 0.3616, 0.0489], ["O", 0.6178, 0.0979, 0.6006], ["O", 0.6065, 0.8646, 0.4558], ["O", 0.5229, 0.7123, 0.116], ["O", 0.0327, 0.7073, 0.5939], ["Ta", 0.1858, 0.9029, 0.2295], ["O", 0.3647, 0.1111, 0.7027], ["O", 0.893, 0.7398, 0.0167], ["Zr", 0.4715, 0.4394, 0.7934], ["Zr", 0.3161, 0.3736, 0.0504], ["O", 0.1286, 0.4963, 0.4678]]}, "structure_after_r2scan": {"lattice_angstrom": [[11.312, 0.062, -0.014], [0.062, 11.138, 0.071], [-0.014, 0.071, 11.386]], "sites_fractional": [["Ta", 0.6095, 0.8621, 0.0957], ["O", 0.4016, 0.559, 0.6735], ["O", 0.9926, 0.3928, 0.6654], ["Ta", 0.8515, 0.8291, 0.8873], ["O", 0.506, 0.1962, 0.172], ["O", 0.6119, 0.5949, 0.5235], ["O", 0.9431, 0.4015, 0.1721], ["O", 0.6846, 0.7858, 0.9559], ["O", 0.4947, 0.3726, 0.9679], ["O", 0.1017, 0.1226, 0.9353], ["O", 0.5606, 0.1558, 0.8418], ["O", 0.651, 0.4782, 0.7791], ["O", 0.1489, 0.4694, 0.0018], ["O", 0.9048, 0.2231, 0.3475], ["Zr", 0.4109, 0.0417, 0.1208], ["Ta", 0.6214, 0.0321, 0.7558], ["O", 0.9555, 0.8507, 0.3465], ["O", 0.5176, 0.6231, 0.8846], ["Ta", 0.4446, 0.6209, 0.5282], ["Zr", 0.2456, 0.3976, 0.3554], ["O", 0.1146, 0.5593, 0.7401], ["Ta", 0.7218, 0.5529, 0.4051], ["Zr", 0.5924, 0.2191, 0.0073], ["O", 0.4129, 0.4109, 0.2114], ["O", 0.0877, 0.0648, 0.5317], ["O", 0.5829, 0.2425, 0.4188], ["O", 0.1494, 0.2489, 0.733], ["Zr", 0.9087, 0.758, 0.1976], ["O", 0.6013, 0.0304, 0.0443], ["O", 0.9277, 0.9691, 0.975], ["O", 0.059, 0.8538, 0.1321], ["O", 0.8682, 0.9134, 0.5449], ["Zr", 0.4207, 0.6032, 0.2242], ["Zr", 0.4629, 0.1921, 0.5562], ["O", 0.1087, 0.0709, 0.2651], ["Zr", 0.1555, 0.622, 0.1039], ["O", 0.9231, 0.1949, 0.092], ["O", 0.517, 0.9084, 0.7557], ["Zr", 0.152, 0.7366, 0.7594], ["Ta", 0.0155, 0.5373, 0.5753], ["O", 0.3401, 0.2441, 0.43], ["Ta", 0.688, 0.603, 0.8783], ["Zr", 0.7725, 0.8939, 0.4013], ["Zr", 0.038, 0.8786, 0.5131], ["O", 0.831, 0.2274, 0.5754], ["O", 0.3778, 0.4992, 0.4368], ["Zr", 0.5717, 0.3406, 0.2655], ["O", 0.3448, 0.5727, 0.0477], ["O", 0.9507, 0.1172, 0.7458], ["Zr", 0.0079, 0.2081, 0.6171], ["Zr", 0.1109, 0.9377, 0.9626], ["Zr", 0.0327, 0.2386, 0.2271], ["Zr", 0.4503, 0.8875, 0.3987], ["O", 0.18, 0.866, 0.6381], ["O", 0.7669, 0.9752, 0.8196], ["O", 0.1882, 0.7437, 0.9555], ["O", 0.188, 0.8904, 0.3987], ["O", 0.8651, 0.5371, 0.5029], ["O", 0.5889, 0.5304, 0.2899], ["O", 0.7487, 0.863, 0.1894], ["O", 0.5183, 0.92, 0.2305], ["O", 0.477, 0.3263, 0.6626], ["O", 0.0131, 0.6208, 0.2017], ["O", 0.4389, 0.8932, 0.0083], ["O", 0.4019, 0.7854, 0.5608], ["O", 0.2032, 0.3099, 0.1882], ["O", 0.7693, 0.5126, 0.9933], ["Zr", 0.9127, 0.1395, 0.9129], ["O", 0.29, 0.3624, 0.8624], ["O", 0.2376, 0.9837, 0.0849], ["O", 0.9567, 0.345, 0.9142], ["O", 0.8034, 0.6914, 0.7911], ["O", 0.2421, 0.9709, 0.8366], ["O", 0.7594, 0.2361, 0.9404], ["O", 0.3742, 0.018, 0.5093], ["O", 0.783, 0.6862, 0.33], ["O", 0.3286, 0.7575, 0.7855], ["O", 0.012, 0.8323, 0.8218], ["O", 0.3299, 0.0123, 0.2834], ["O", 0.2383, 0.5464, 0.2461], ["O", 0.1217, 0.2664, 0.3999], ["O", 0.276, 0.7631, 0.1861], ["Ta", 0.7658, 0.2162, 0.4302], ["Zr", 0.1054, 0.4013, 0.8299], ["O", 0.354, 0.1811, 0.0012], ["O", 0.4328, 0.7102, 0.3641], ["O", 0.7391, 0.063, 0.3694], ["O", 0.6945, 0.3245, 0.1344], ["Zr", 0.2643, 0.1548, 0.8429], ["O", 0.739, 0.3852, 0.3674], ["Zr", 0.3866, 0.7318, 0.956], ["Zr", 0.218, 0.1027, 0.4104], ["Zr", 0.3476, 0.9209, 0.6825], ["Ta", 0.8463, 0.3606, 0.0516], ["O", 0.6155, 0.095, 0.6044], ["O", 0.6103, 0.8626, 0.4555], ["O", 0.5225, 0.7101, 0.1139], ["O", 0.033, 0.7082, 0.5927], ["Ta", 0.186, 0.902, 0.2301], ["O", 0.3667, 0.1103, 0.7037], ["O", 0.8979, 0.7386, 0.0169], ["Zr", 0.4737, 0.439, 0.7925], ["Zr", 0.3145, 0.376, 0.0505], ["O", 0.1262, 0.4945, 0.4692]]}, "run_times": ["r²SCAN and HSE06 on the channel's crystal in our DFT code (4 atoms): 11 s on 16 vCPUs (Intel Xeon).", "melt, quench and vibrations of the glass with PET-MAD, 6 runs (104 atoms): 2,234 to 3,612 s each on 4 vCPUs (AMD EPYC).", "r²SCAN relaxation of the glass in our DFT code, 6 runs (104 atoms): 154 to 640 s each on 16 vCPUs (AMD EPYC, Intel Xeon).", "levels of the glass in our DFT code, once with HSE06 and twice with dielectric-dependent PBE0, 6 runs (104 atoms): 223 to 588 s each on 16 vCPUs (AMD EPYC, Intel Xeon).", "melt and quench of the insulator on the channel with PET-MAD, 10 runs (281 atoms): 701 to 3,771 s each on 16 vCPUs (AMD EPYC, Intel Xeon).", "r²SCAN relaxation of the stack in our DFT code, 10 runs (371 atoms): 381 to 808 s each on 16 vCPUs (Intel Xeon)."]}